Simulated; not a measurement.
{"material": "amorphous Ta₂Zr₂O₉ on Ge₇Sn", "family": "amorphous insulators on silicon, germanium and other cubic channels", "design": {"channel": "Ge7Sn", "host": "Ta", "guest": "Zr", "share": 0.5, "nitrogen": 0}, "what": "one periodic stack of amorphous Ta₂Zr₂O₉ and Ge₇Sn(001), with two interfaces", "formula": "Sn12Ta20Zr20Ge76O106", "method": "A stack is periodic, with two abrupt interfaces on Ge₇Sn(001), and has no native oxide, interlayer, hydrogen or fixed charge. The insulator has just enough extra anions to take the electrons of the faces' cut bonds. The channel is an unstrained, ordered cell of eight atoms, and not a random alloy. The insulator was melted and quenched between the faces by the learned potential PET-MAD, with every mass set to 25 u, under restraints that keep the channel whole, its back bonds free of anions, the anions apart and the film unpolarised. Then r²SCAN relaxed it for up to about eight steps at one k-point, with the channel's inner planes held, and lined up the two sides by the potentials at their atoms. The insulator's edges are medians over 6 cells of the glass alone, which PET-MAD quenched and r²SCAN relaxed. They are from PBE0 with 1/ε∞ of exact exchange, in one snapshot of PET-MAD's zero-point and 300 K vibrations. The channel's edges are HSE06's at r²SCAN's lattice, with the valence edge raised as spin–orbit coupling raises r²SCAN's. The code is our DFT code, but for the channel's lattice and spin–orbit shift and the glass's ε∞, which are VASP's.", "check_against_measurements": {"summary": "This method failed its check, against internal photoemission from one group on 12 channels and photoemission from seven groups on silicon. Between channels, a change in the insulator's conduction edge over the channel's valence edge was 0.68 eV off (root mean square), where 0.5 was allowed and predicting no change gives 0.70. A change of insulator was 0.69 eV off for electrons, against 0.64, and 0.87 for holes, against 0.92. Without silica, both were about twice as far off as predicting no change. Against internal photoemission, the conduction edges of insulators other than silica lay 0.5 eV too low on silicon, on average, and 0.5 eV too high on germanium. Barriers for holes were 0.7 eV too high on average, and Al₂O₃'s and HfO₂'s on silicon 0.9 to 2.3 eV too high. Nine of the alloy channels weren't compared, SiGe among them. The channel's gap, which the barrier for electrons subtracts, is unchecked, as are the density, the permittivity and the bonds.", "properties": {}}, "caveats": ["The potential feels no long-range field, and it sets where the ions near the interface end up, and so the interface's dipole. Melting eight pairs again in r²SCAN moved their mean barriers by up to 0.7 eV, and the standard errors leave that out.", "A stack has a gap if r²SCAN gives it over 0.3 eV at its one k-point. The others are averaged in, and the mean is unsound if they are the majority.", "By our own rule, a cell is partly crystallised if its cations' strongest Bragg peak is over half a perfect crystal's. Glassy ones have 0.15 to 0.4 of it, and some lie between.", "The hybrid's gaps of these glasses can miss those of real films by about 2 eV either way. Silica's is 9.9 eV against a measured 8.9 (Afanas'ev and Stesmans, 2000)."], "caution": "Some of these results are doubtful; see the notes after them.", "this_stack": {"electron_barrier_ev": 2.231, "hole_barrier_ev": 3.301, "r2scan_gap_at_one_k_point_ev": 0.668}, "mean_of_all_stacks": {"electron_barrier_ev": 2.338, "hole_barrier_ev": 3.195, "percent_with_a_gap": 90.0}, "partly_crystallised": false, "strongest_bragg_peak_of_the_cations": 0.191, "mean_atom_of_the_channel_faces": {"bonds_to_insulator_anions": 2.062, "bonds_to_insulator_cations": 0.0, "bonds_along_the_face": 0.0, "share_with_under_four_bonds": 0.0}, "largest_force_left_ev_angstrom": 0.162, "quench_ps": 14.1, "structure_from_learned_potential": {"lattice_angstrom": [[11.592, 0.0, 0.0], [0.0, 11.592, 0.0], [0.0, 0.0, 32.335]], "sites_fractional": [["Ge", 0.9806, 0.9566, 0.4568], ["Ge", 0.2476, 0.2863, 0.4528], ["Ge", 0.9864, 0.4699, 0.446], ["Ge", 0.2854, 0.7872, 0.4496], ["Ge", 0.4894, 0.9887, 0.4556], ["Ge", 0.7782, 0.2793, 0.4516], ["Ge", 0.4897, 0.4689, 0.4531], ["Ge", 0.7364, 0.7672, 0.4394], ["Ge", 0.1206, 0.3737, 0.4], ["Sn", 0.3653, 0.129, 0.4108], ["Ge", 0.1281, 0.8747, 0.4068], ["Sn", 0.3832, 0.6231, 0.4074], ["Ge", 0.63, 0.3723, 0.4058], ["Sn", 0.8846, 0.1206, 0.4095], ["Ge", 0.608, 0.889, 0.4008], ["Sn", 0.8729, 0.6206, 0.4036], ["Ge", 0.0024, 0.2473, 0.358], ["Ge", 0.245, 0.9989, 0.3605], ["Ge", 0.0062, 0.7532, 0.3596], ["Ge", 0.2481, 0.5001, 0.3592], ["Ge", 0.5018, 0.2503, 0.3614], ["Ge", 0.7484, 0.0014, 0.3598], ["Ge", 0.5011, 0.7528, 0.3577], ["Ge", 0.7435, 0.4941, 0.3581], ["Ge", 0.125, 0.125, 0.3152], ["Ge", 0.375, 0.375, 0.3152], ["Ge", 0.125, 0.625, 0.3152], ["Ge", 0.375, 0.875, 0.3152], ["Ge", 0.625, 0.125, 0.3152], ["Ge", 0.875, 0.375, 0.3152], ["Ge", 0.625, 0.625, 0.3152], ["Ge", 0.875, 0.875, 0.3152], ["Ge", 0.0041, 0.9959, 0.2718], ["Ge", 0.2459, 0.2541, 0.2718], ["Ge", 0.0041, 0.4959, 0.2718], ["Ge", 0.2459, 0.7541, 0.2718], ["Ge", 0.5041, 0.9959, 0.2718], ["Ge", 0.7459, 0.2541, 0.2718], ["Ge", 0.5041, 0.4959, 0.2718], ["Ge", 0.7459, 0.7541, 0.2718], ["Ge", 0.125, 0.375, 0.2255], ["Sn", 0.375, 0.125, 0.2255], ["Ge", 0.125, 0.875, 0.2255], ["Sn", 0.375, 0.625, 0.2255], ["Ge", 0.625, 0.375, 0.2255], ["Sn", 0.875, 0.125, 0.2255], ["Ge", 0.625, 0.875, 0.2255], ["Sn", 0.875, 0.625, 0.2255], ["Ge", 0.0041, 0.2541, 0.1792], ["Ge", 0.2459, 0.9959, 0.1792], ["Ge", 0.0041, 0.7541, 0.1792], ["Ge", 0.2459, 0.4959, 0.1792], ["Ge", 0.5041, 0.2541, 0.1792], ["Ge", 0.7459, 0.9959, 0.1792], ["Ge", 0.5041, 0.7541, 0.1792], ["Ge", 0.7459, 0.4959, 0.1792], ["Ge", 0.125, 0.125, 0.1359], ["Ge", 0.375, 0.375, 0.1359], ["Ge", 0.125, 0.625, 0.1359], ["Ge", 0.375, 0.875, 0.1359], ["Ge", 0.625, 0.125, 0.1359], ["Ge", 0.875, 0.375, 0.1359], ["Ge", 0.625, 0.625, 0.1359], ["Ge", 0.875, 0.875, 0.1359], ["Ge", 0.0102, 0.9916, 0.0911], ["Ge", 0.2456, 0.2574, 0.0915], ["Ge", 0.9985, 0.5055, 0.0909], ["Ge", 0.2571, 0.7472, 0.095], ["Ge", 0.504, 0.9991, 0.0913], ["Ge", 0.7614, 0.2429, 0.0929], ["Ge", 0.5096, 0.4929, 0.0917], ["Ge", 0.7486, 0.7541, 0.0885], ["Ge", 0.1347, 0.3937, 0.048], ["Sn", 0.389, 0.1434, 0.0449], ["Ge", 0.1415, 0.8681, 0.0498], ["Sn", 0.4166, 0.6579, 0.0479], ["Ge", 0.6453, 0.3708, 0.0507], ["Sn", 0.901, 0.1309, 0.0417], ["Ge", 0.6308, 0.8849, 0.0433], ["Sn", 0.8857, 0.6392, 0.0375], ["Ge", 0.0091, 0.294, 0.9965], ["Ge", 0.2779, 0.9812, 0.0077], ["Ge", 0.0627, 0.7363, 0.9956], ["Ge", 0.2595, 0.5365, 0.0114], ["Ge", 0.5501, 0.2446, 0.9996], ["Ge", 0.7418, 0.026, 0.9987], ["Ge", 0.5086, 0.8057, 0.9819], ["Ge", 0.7755, 0.4697, 0.001], ["O", 0.51, 0.198, 0.6479], ["Ta", 0.2701, 0.5397, 0.8628], ["Zr", 0.8546, 0.6199, 0.7805], ["O", 0.5263, 0.3221, 0.9541], ["Ta", 0.8499, 0.8067, 0.5204], ["Zr", 0.7627, 0.8655, 0.9058], ["Ta", 0.8065, 0.5522, 0.5919], ["O", 0.9677, 0.5243, 0.5945], ["O", 0.9735, 0.7607, 0.7557], ["O", 0.5592, 0.6971, 0.6819], ["O", 0.8878, 0.3779, 0.9806], ["O", 0.0649, 0.8139, 0.9492], ["O", 0.9427, 0.3896, 0.6924], ["O", 0.0987, 0.72, 0.5734], ["O", 0.5593, 0.0436, 0.4995], ["O", 0.922, 0.9875, 0.6285], ["Ta", 0.2078, 0.1672, 0.6452], ["O", 0.2251, 0.728, 0.4952], ["Zr", 0.6518, 0.8888, 0.8119], ["O", 0.8968, 0.8011, 0.6761], ["O", 0.1479, 0.4409, 0.8718], ["Zr", 0.7689, 0.1601, 0.8661], ["Ta", 0.2844, 0.4681, 0.7494], ["Zr", 0.7865, 0.4671, 0.6905], ["O", 0.8833, 0.2549, 0.895], ["O", 0.9771, 0.6663, 0.8259], ["Ta", 0.1987, 0.3483, 0.559], ["Ta", 0.639, 0.1424, 0.5396], ["Zr", 0.6693, 0.3324, 0.7704], ["O", 0.3714, 0.8772, 0.9847], ["O", 0.7517, 0.5825, 0.8323], ["O", 0.4806, 0.1732, 0.8217], ["O", 0.9212, 0.4829, 0.8977], ["O", 0.6856, 0.8575, 0.7176], ["O", 0.3517, 0.3882, 0.5639], ["O", 0.8845, 0.3771, 0.4705], ["Ta", 0.897, 0.0974, 0.7705], ["O", 0.5913, 0.0171, 0.5828], ["O", 0.7907, 0.9222, 0.5557], ["O", 0.3364, 0.1577, 0.9028], ["O", 0.7099, 0.8437, 0.6293], ["O", 0.4756, 0.6882, 0.9418], ["Ta", 0.9917, 0.3613, 0.6247], ["O", 0.0083, 0.9698, 0.7833], ["O", 0.1535, 0.3854, 0.7421], ["O", 0.744, 0.6004, 0.6443], ["O", 0.9814, 0.9271, 0.5098], ["O", 0.7398, 0.0287, 0.7752], ["O", 0.6421, 0.3786, 0.7051], ["Zr", 0.1536, 0.8331, 0.8969], ["O", 0.8255, 0.6947, 0.5647], ["O", 0.3643, 0.3066, 0.7558], ["O", 0.9968, 0.5463, 0.7514], ["O", 0.1326, 0.0321, 0.6755], ["Zr", 0.9787, 0.3573, 0.7537], ["Ta", 0.9896, 0.9382, 0.6786], ["O", 0.8041, 0.446, 0.7592], ["O", 0.1947, 0.2902, 0.5043], ["O", 0.0255, 0.3122, 0.5717], ["O", 0.1736, 0.5196, 0.5553], ["O", 0.5247, 0.488, 0.5042], ["O", 0.6259, 0.7746, 0.8639], ["O", 0.5655, 0.4562, 0.7906], ["Zr", 0.5745, 0.5913, 0.8276], ["Ta", 0.4696, 0.1037, 0.8728], ["Zr", 0.4732, 0.3267, 0.6852], ["O", 0.1948, 0.6713, 0.8816], ["Zr", 0.7693, 0.5594, 0.8987], ["O", 0.3777, 0.4634, 0.894], ["O", 0.3428, 0.8012, 0.7254], ["O", 0.3005, 0.2633, 0.6746], ["O", 0.1481, 0.4229, 0.626], ["Ta", 0.1778, 0.1498, 0.9195], ["O", 0.388, 0.8822, 0.4726], ["O", 0.5496, 0.1858, 0.7402], ["O", 0.7233, 0.9836, 0.8591], ["O", 0.9203, 0.8619, 0.8732], ["O", 0.1226, 0.8302, 0.6956], ["O", 0.6023, 0.1524, 0.8954], ["O", 0.5732, 0.8756, 0.9347], ["O", 0.3236, 0.8616, 0.9014], ["O", 0.7815, 0.6329, 0.7197], ["O", 0.204, 0.0561, 0.9663], ["O", 0.0529, 0.2219, 0.6488], ["O", 0.9024, 0.0235, 0.7142], ["O", 0.3932, 0.4872, 0.705], ["O", 0.5709, 0.7284, 0.785], ["O", 0.3089, 0.5094, 0.8059], ["Ta", 0.7382, 0.7527, 0.676], ["O", 0.2652, 0.1093, 0.8078], ["Ta", 0.1097, 0.6448, 0.5214], ["O", 0.5325, 0.953, 0.7677], ["O", 0.7221, 0.2179, 0.4968], ["O", 0.1568, 0.6194, 0.9824], ["Zr", 0.104, 0.0692, 0.8266], ["O", 0.4969, 0.4255, 0.6356], ["O", 0.3773, 0.3653, 0.4543], ["O", 0.4233, 0.6683, 0.8569], ["O", 0.0409, 0.6163, 0.6687], ["O", 0.9094, 0.1076, 0.8306], ["O", 0.8242, 0.3995, 0.6297], ["O", 0.5506, 0.2592, 0.5567], ["Ta", 0.9985, 0.3588, 0.8722], ["O", 0.4993, 0.6033, 0.5894], ["Zr", 0.6397, 0.0347, 0.7225], ["O", 0.2906, 0.6498, 0.6393], ["O", 0.0389, 0.1897, 0.7721], ["Zr", 0.5216, 0.4458, 0.5642], ["O", 0.9612, 0.3797, 0.8183], ["O", 0.3221, 0.0266, 0.6385], ["O", 0.362, 0.4785, 0.9776], ["O", 0.7137, 0.7478, 0.4936], ["Zr", 0.5087, 0.7981, 0.7318], ["O", 0.5978, 0.5212, 0.8855], ["O", 0.0877, 0.2646, 0.9486], ["O", 0.1101, 0.2186, 0.8675], ["Ta", 0.9683, 0.8238, 0.8188], ["O", 0.8024, 0.8039, 0.8006], ["O", 0.8281, 0.2341, 0.7478], ["O", 0.7967, 0.973, 0.9515], ["O", 0.8476, 0.8701, 0.4557], ["O", 0.7027, 0.4686, 0.5621], ["O", 0.4889, 0.9473, 0.6885], ["O", 0.2155, 0.6156, 0.7379], ["Zr", 0.2837, 0.933, 0.6932], ["Zr", 0.4977, 0.4843, 0.9391], ["Ta", 0.0727, 0.6732, 0.721], ["Zr", 0.4493, 0.5936, 0.6465], ["O", 0.9665, 0.6981, 0.5012], ["O", 0.1223, 0.0193, 0.8912], ["O", 0.6405, 0.1311, 0.9819], ["O", 0.2268, 0.2043, 0.5899], ["O", 0.4876, 0.9487, 0.8572], ["O", 0.3212, 0.0632, 0.7299], ["O", 0.6839, 0.0502, 0.6603], ["O", 0.6905, 0.5035, 0.9564], ["O", 0.1259, 0.8772, 0.8351], ["O", 0.7935, 0.7063, 0.9243], ["O", 0.7101, 0.2607, 0.8239], ["Ta", 0.3864, 0.1557, 0.7713], ["Zr", 0.1401, 0.6001, 0.6164], ["Ta", 0.7652, 0.9977, 0.6076], ["O", 0.7678, 0.1409, 0.5785], ["Zr", 0.5025, 0.0407, 0.6349], ["Ta", 0.4694, 0.7942, 0.8922], ["O", 0.0864, 0.5164, 0.4825]]}, "structure_after_r2scan": {"lattice_angstrom": [[11.592, 0.0, 0.0], [0.0, 11.592, 0.0], [0.0, 0.0, 32.335]], "sites_fractional": [["Ge", 0.9763, 0.9564, 0.457], ["Ge", 0.247, 0.2829, 0.448], ["Ge", 0.9822, 0.4674, 0.4472], ["Ge", 0.2768, 0.7833, 0.4506], ["Ge", 0.4798, 0.984, 0.4541], ["Ge", 0.7713, 0.2785, 0.4511], ["Ge", 0.4792, 0.4685, 0.4513], ["Ge", 0.7345, 0.7675, 0.4386], ["Ge", 0.1168, 0.3767, 0.3994], ["Sn", 0.3629, 0.1254, 0.4086], ["Ge", 0.1232, 0.8727, 0.4079], ["Sn", 0.3765, 0.6246, 0.4071], ["Ge", 0.6246, 0.3733, 0.4064], ["Sn", 0.881, 0.1213, 0.4103], ["Ge", 0.6049, 0.8866, 0.4007], ["Sn", 0.8709, 0.6199, 0.4049], ["Ge", 0.001, 0.2462, 0.3577], ["Ge", 0.2412, 0.995, 0.3596], ["Ge", 0.0042, 0.7512, 0.3596], ["Ge", 0.2459, 0.4999, 0.3581], ["Ge", 0.5013, 0.2499, 0.3606], ["Ge", 0.7477, 0.9997, 0.3596], ["Ge", 0.4989, 0.7508, 0.357], ["Ge", 0.742, 0.4927, 0.3581], ["Ge", 0.125, 0.125, 0.3152], ["Ge", 0.375, 0.375, 0.3152], ["Ge", 0.125, 0.625, 0.3152], ["Ge", 0.375, 0.875, 0.3152], ["Ge", 0.625, 0.125, 0.3152], ["Ge", 0.875, 0.375, 0.3152], ["Ge", 0.625, 0.625, 0.3152], ["Ge", 0.875, 0.875, 0.3152], ["Ge", 0.0041, 0.9959, 0.2718], ["Ge", 0.2459, 0.2541, 0.2718], ["Ge", 0.0041, 0.4959, 0.2718], ["Ge", 0.2459, 0.7541, 0.2718], ["Ge", 0.5041, 0.9959, 0.2718], ["Ge", 0.7459, 0.2541, 0.2718], ["Ge", 0.5041, 0.4959, 0.2718], ["Ge", 0.7459, 0.7541, 0.2718], ["Ge", 0.125, 0.375, 0.2255], ["Sn", 0.375, 0.125, 0.2255], ["Ge", 0.125, 0.875, 0.2255], ["Sn", 0.375, 0.625, 0.2255], ["Ge", 0.625, 0.375, 0.2255], ["Sn", 0.875, 0.125, 0.2255], ["Ge", 0.625, 0.875, 0.2255], ["Sn", 0.875, 0.625, 0.2255], ["Ge", 0.0041, 0.2541, 0.1792], ["Ge", 0.2459, 0.9959, 0.1792], ["Ge", 0.0041, 0.7541, 0.1792], ["Ge", 0.2459, 0.4959, 0.1792], ["Ge", 0.5041, 0.2541, 0.1792], ["Ge", 0.7459, 0.9959, 0.1792], ["Ge", 0.5041, 0.7541, 0.1792], ["Ge", 0.7459, 0.4959, 0.1792], ["Ge", 0.125, 0.125, 0.1359], ["Ge", 0.375, 0.375, 0.1359], ["Ge", 0.125, 0.625, 0.1359], ["Ge", 0.375, 0.875, 0.1359], ["Ge", 0.625, 0.125, 0.1359], ["Ge", 0.875, 0.375, 0.1359], ["Ge", 0.625, 0.625, 0.1359], ["Ge", 0.875, 0.875, 0.1359], ["Ge", 0.0067, 0.9926, 0.0919], ["Ge", 0.2429, 0.2574, 0.0919], ["Ge", 0.9952, 0.5051, 0.0914], ["Ge", 0.2556, 0.7492, 0.0951], ["Ge", 0.5013, 0.9992, 0.0915], ["Ge", 0.7582, 0.2439, 0.093], ["Ge", 0.5078, 0.4944, 0.0923], ["Ge", 0.7441, 0.7565, 0.0889], ["Ge", 0.1243, 0.3875, 0.0485], ["Sn", 0.3794, 0.1375, 0.0444], ["Ge", 0.1319, 0.8646, 0.0508], ["Sn", 0.4003, 0.6448, 0.0466], ["Ge", 0.6361, 0.3679, 0.0509], ["Sn", 0.8903, 0.1238, 0.0412], ["Ge", 0.6209, 0.8812, 0.0429], ["Sn", 0.8737, 0.6338, 0.0379], ["Ge", 0.993, 0.2897, 0.999], ["Ge", 0.2645, 0.976, 0.0087], ["Ge", 0.0492, 0.7318, 0.9982], ["Ge", 0.2425, 0.5278, 0.0114], ["Ge", 0.5404, 0.2404, 0.001], ["Ge", 0.7283, 0.021, 0.9999], ["Ge", 0.4879, 0.7903, 0.9864], ["Ge", 0.7608, 0.4665, 0.0007], ["O", 0.4766, 0.1858, 0.6445], ["Ta", 0.2432, 0.525, 0.8627], ["Zr", 0.822, 0.6117, 0.7797], ["O", 0.5105, 0.316, 0.9557], ["Ta", 0.844, 0.8063, 0.5202], ["Zr", 0.7307, 0.858, 0.9074], ["Ta", 0.7854, 0.5528, 0.5911], ["O", 0.9463, 0.5213, 0.5934], ["O", 0.9441, 0.7522, 0.7568], ["O", 0.5283, 0.6896, 0.6819], ["O", 0.874, 0.3742, 0.9822], ["O", 0.0436, 0.8067, 0.9511], ["O", 0.9104, 0.3768, 0.6922], ["O", 0.0827, 0.7178, 0.5739], ["O", 0.5483, 0.0441, 0.4977], ["O", 0.8923, 0.983, 0.6291], ["Ta", 0.184, 0.1582, 0.6408], ["O", 0.2153, 0.7209, 0.496], ["Zr", 0.621, 0.8808, 0.8121], ["O", 0.8624, 0.7996, 0.6768], ["O", 0.1214, 0.4246, 0.8707], ["Zr", 0.7338, 0.1532, 0.8667], ["Ta", 0.2534, 0.4547, 0.7492], ["Zr", 0.7564, 0.4608, 0.689], ["O", 0.8487, 0.2496, 0.8947], ["O", 0.9419, 0.6547, 0.8264], ["Ta", 0.181, 0.3406, 0.5506], ["Ta", 0.6239, 0.1453, 0.5377], ["Zr", 0.6373, 0.3233, 0.7694], ["O", 0.3587, 0.8755, 0.9852], ["O", 0.7202, 0.5729, 0.8312], ["O", 0.4537, 0.1558, 0.8202], ["O", 0.898, 0.4751, 0.8978], ["O", 0.6511, 0.8509, 0.7172], ["O", 0.3333, 0.3861, 0.556], ["O", 0.8774, 0.3756, 0.4704], ["Ta", 0.8649, 0.0897, 0.7716], ["O", 0.5704, 0.0162, 0.5809], ["O", 0.7761, 0.9195, 0.5554], ["O", 0.3059, 0.1531, 0.9025], ["O", 0.6782, 0.8399, 0.6285], ["O", 0.4539, 0.6728, 0.9437], ["Ta", 0.9707, 0.3599, 0.6252], ["O", 0.9745, 0.9606, 0.7858], ["O", 0.1197, 0.3767, 0.7428], ["O", 0.7154, 0.598, 0.6429], ["O", 0.9746, 0.923, 0.5104], ["O", 0.7061, 0.0205, 0.7745], ["O", 0.6127, 0.3695, 0.7032], ["Zr", 0.129, 0.8183, 0.898], ["O", 0.8139, 0.6958, 0.5652], ["O", 0.3247, 0.2936, 0.7601], ["O", 0.9646, 0.5375, 0.7505], ["O", 0.1049, 0.0242, 0.6715], ["Zr", 0.9459, 0.3478, 0.7534], ["Ta", 0.9613, 0.9328, 0.6788], ["O", 0.7721, 0.4377, 0.7578], ["O", 0.1795, 0.2724, 0.4981], ["O", 0.02, 0.3206, 0.5709], ["O", 0.1572, 0.5139, 0.5603], ["O", 0.5119, 0.5023, 0.5021], ["O", 0.5966, 0.7645, 0.8644], ["O", 0.5352, 0.4482, 0.7897], ["Zr", 0.5437, 0.5822, 0.8278], ["Ta", 0.436, 0.0929, 0.8722], ["Zr", 0.4465, 0.3166, 0.6812], ["O", 0.1669, 0.6559, 0.8819], ["Zr", 0.7457, 0.552, 0.8979], ["O", 0.3531, 0.448, 0.8927], ["O", 0.3111, 0.7924, 0.7239], ["O", 0.2705, 0.2508, 0.6735], ["O", 0.1101, 0.4296, 0.6384], ["Ta", 0.151, 0.1386, 0.921], ["O", 0.3793, 0.8793, 0.473], ["O", 0.5135, 0.1787, 0.7383], ["O", 0.6905, 0.9752, 0.8598], ["O", 0.8869, 0.8551, 0.8731], ["O", 0.0911, 0.826, 0.6973], ["O", 0.5667, 0.1436, 0.8953], ["O", 0.5531, 0.8575, 0.9378], ["O", 0.297, 0.8441, 0.9041], ["O", 0.7499, 0.6264, 0.7188], ["O", 0.1858, 0.0491, 0.9679], ["O", 0.0284, 0.2126, 0.6432], ["O", 0.8778, 0.0179, 0.7154], ["O", 0.3621, 0.4701, 0.7045], ["O", 0.5371, 0.7212, 0.7856], ["O", 0.2798, 0.5023, 0.8052], ["Ta", 0.7059, 0.7481, 0.6753], ["O", 0.2346, 0.0936, 0.81], ["Ta", 0.0994, 0.6391, 0.523], ["O", 0.4988, 0.9452, 0.7676], ["O", 0.7156, 0.2171, 0.4969], ["O", 0.1423, 0.6163, 0.9837], ["Zr", 0.0723, 0.0563, 0.8288], ["O", 0.4687, 0.4184, 0.6335], ["O", 0.3736, 0.3604, 0.4593], ["O", 0.396, 0.6561, 0.8594], ["O", 0.0047, 0.6203, 0.669], ["O", 0.8748, 0.0994, 0.8314], ["O", 0.8014, 0.4013, 0.6285], ["O", 0.5354, 0.264, 0.553], ["Ta", 0.9683, 0.3481, 0.8719], ["O", 0.4691, 0.6004, 0.5894], ["Zr", 0.6056, 0.0281, 0.7218], ["O", 0.2631, 0.6464, 0.6413], ["O", 0.0056, 0.1812, 0.7727], ["Zr", 0.4987, 0.4491, 0.5602], ["O", 0.9288, 0.3712, 0.8183], ["O", 0.2944, 0.0178, 0.6356], ["O", 0.3362, 0.4649, 0.9755], ["O", 0.71, 0.747, 0.4926], ["Zr", 0.4755, 0.7911, 0.7321], ["O", 0.5737, 0.5124, 0.8855], ["O", 0.0639, 0.2549, 0.9503], ["O", 0.0736, 0.2034, 0.869], ["Ta", 0.9364, 0.8131, 0.8199], ["O", 0.7695, 0.7949, 0.8006], ["O", 0.7947, 0.2251, 0.7482], ["O", 0.7757, 0.9644, 0.952], ["O", 0.8427, 0.8717, 0.4561], ["O", 0.681, 0.4735, 0.5606], ["O", 0.4554, 0.9401, 0.6875], ["O", 0.1854, 0.6033, 0.737], ["Zr", 0.2536, 0.925, 0.6914], ["Zr", 0.4729, 0.4739, 0.9382], ["Ta", 0.0427, 0.6653, 0.7218], ["Zr", 0.4208, 0.5863, 0.6462], ["O", 0.9578, 0.6916, 0.5014], ["O", 0.099, 0.0055, 0.8928], ["O", 0.6347, 0.132, 0.9825], ["O", 0.2109, 0.2088, 0.5867], ["O", 0.457, 0.9362, 0.8601], ["O", 0.2853, 0.0512, 0.7303], ["O", 0.6527, 0.0431, 0.6602], ["O", 0.6744, 0.4951, 0.956], ["O", 0.0941, 0.863, 0.8364], ["O", 0.7697, 0.699, 0.9235], ["O", 0.6767, 0.2524, 0.8234], ["Ta", 0.3524, 0.1424, 0.7717], ["Zr", 0.1114, 0.5982, 0.6184], ["Ta", 0.7388, 0.9929, 0.6063], ["O", 0.7462, 0.1391, 0.5793], ["Zr", 0.4756, 0.0276, 0.6323], ["Ta", 0.4449, 0.78, 0.8951], ["O", 0.0781, 0.5021, 0.4874]]}, "definitions": "The barrier for holes is the channel's valence edge less the insulator's, and that for electrons is the insulator's conduction edge less the channel's. By our own rule, the glass's valence edge passes over one filled level for every 20 anions, which in oxides usually puts it 0.2 to 0.7 eV under the highest, and with nitrogen can put it further. Its conduction edge passes over up to as many empty levels that are spread over fewer than ten atoms.", "notes_on_the_results": {"caveats": ["The channel has next to no gap in this calculation, and any that the real one has would lower the barrier for electrons."]}, "run_times": ["r²SCAN and HSE06 on the channel's crystal in our DFT code (8 atoms): 55 s on 16 vCPUs (Intel Xeon).", "melt, quench and vibrations of the glass with PET-MAD, 6 runs (104 atoms): 978 to 2,252 s each on 4 vCPUs (AMD EPYC, Intel Xeon).", "r²SCAN relaxation of the glass in our DFT code, 6 runs (104 atoms): 138 to 628 s each on 16 vCPUs (AMD EPYC, Intel Xeon).", "levels of the glass in our DFT code, once with HSE06 and twice with dielectric-dependent PBE0, 6 runs (104 atoms): 210 to 450 s each on 16 vCPUs (AMD EPYC).", "melt and quench of the insulator on the channel with PET-MAD, 10 runs (234 atoms): 643 to 1,625 s each on 16 vCPUs (AMD EPYC, Intel Xeon).", "r²SCAN relaxation of the stack in our DFT code, 10 runs (234 atoms): 294 to 571 s each on 16 vCPUs (AMD EPYC, Intel Xeon)."]}